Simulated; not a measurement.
{"material": "amorphous SiO₂/largely crystalline HfO₂ with an oxide layer of 50% Rb and 50% Sr, at 10.9×10¹⁴ cations/cm²", "family": "thinner and thicker dipole layers between amorphous silica and largely crystalline hafnia", "design": {"dopant": "Rb", "codopant": "Sr", "share": 50, "cations": 12}, "added_cations_1e14_per_cm2": {"Rb": 5.44, "Sr": 5.44}, "method": "Learned potentials made this structure. NEP89 quenched the two films, and PET-MAD relaxed them, and then, with every mass set to 25 u, melted the middle of the stack at 5000 K, held it at 3200 K for 4.5 ps, cooled it to 1400 K in 9 ps and then to 100 K, and relaxed it. r²SCAN at 500 eV (PAW, Γ point, dipole correction) then relaxed it for up to 12 steps, towards 0.12 eV/Å. Atoms tagged 0 stayed where the potentials put them, and those tagged 2 moved as one body. The undoped stacks' and crystalline oxides' values were calculated beforehand in the DFT code, with the same PAW files. A threshold shift is the vacuum step of a blank, which is the same stack with a layer of HfO₂, less this stack's. The blank's layer has as many cations as this one. What HSE06 adds to the blank is taken from a blank with eight. No cell was tested for whether bonds still join the silica to the hafnia.", "check_against_measurements": "At this dose the method failed its check. With La, Al and Y, mean shifts from the blank were 0.37 V off, where predicting no shift gives 0.29, though the three came out in the measured order. From the stack with no layer, which wasn't the check's zero, they were 0.20 V off. The measured values were interpolated or scaled from other doses, and the other elements and quantities are unchecked at this one. No measured shift was compared for Rb. Measured with Sr alone, in other stacks: the most negative of five caps of unknown dose (Kirsch et al., Applied Physics Letters, 2008), whose shifts were 0.25 to 0.6 V in size (Sivasubramani et al., VLSI Symposium 2007).", "limits": "There is no silicon channel, gate metal or fixed charge, and the layer was put at the interface by hand. The potentials have no explicit long-range electrostatics. PET-MAD's energies favour large dipoles more than r²SCAN's do, so it probably exaggerates differences between layers. The slab's free faces can set its gap. The melt's height is fixed by an assumed volume for each oxide, which the added thickness mostly repeats.", "note": "This is one small glass. Its step scatters from glass to glass by 0.6 to 1.2 V, depending on the layer, so only the mean of many is a prediction. A state's shares are as the DFT code divides it among the atoms, and another division would give other shares.", "zero_of_the_shifts": "The blank only adds HfO₂ to HfO₂, which should shift nothing, yet its vacuum step lies 0.41 ± 0.05 V from that of the stack with no layer, for an unknown cause. So the zero of these shifts is unsure by about that much, and those from the blank were mostly more negative than the measured ones.", "threshold_shift_of_all_cells_V": {"mean": -2.36, "standard_error": 0.113, "cells": 120, "mean_from_the_stack_with_no_layer": -1.944}, "r2SCAN": {"vacuum_step_hafnia_less_silica_eV": 0.9, "slab_gap_eV": 3.31, "highest_filled_state_shares": {"Si": 0.0, "O": 0.95, "Hf": 0.05, "Rb": 0.0, "Sr": 0.0}, "lowest_empty_state_shares": {"Si": 0.25, "O": 0.7, "Hf": 0.0, "Rb": 0.03, "Sr": 0.01}, "threshold_shift_V": -3.462, "largest_force_left_eV_per_angstrom": 0.062, "dopants": {"Rb": {"effective_coordination_number": 7.12, "oxygen_bond_angstrom": 2.989, "share_of_its_oxygens_on_Si": 0.58, "share_of_its_oxygens_on_Hf": 0.5}, "Sr": {"effective_coordination_number": 5.37, "oxygen_bond_angstrom": 2.521, "share_of_its_oxygens_on_Si": 0.41, "share_of_its_oxygens_on_Hf": 0.7}}, "Si_O_Si_bridges": 41, "oxygens_on_one_Si": 13, "O_O_bonds": 0}, "structure_from_the_learned_potentials": {"cell_angstrom": [10.5, 10.5, 30.0], "elements": "Si O O O O O Si Si Si O O Si O O O O Si O Si O O Si Si O O O Si O O Si O O Si Si O Si O Si O O Si Si Si O O O O O Si O O O O O O O O O Si O O O Si O Si O Si O O O Si O Hf Hf Hf O O O O O O O O O O O O Hf Hf Hf O O Hf Hf Hf O Hf Hf O Hf Hf O O O O O Hf O O O Hf Hf O Hf O O O Hf O Hf O O O O O O O O Hf O O O O O O Hf Hf Hf O Hf O O O O Rb O O Sr Rb Sr O Rb O Rb O Rb O Sr O Sr O O Sr Sr Rb", "tags": "111000101110100101011000000101000111100011001001010100101011011010010101222211222112211111121122212121211122111121112212211112222212212122211122111111111111111111111", "positions_angstrom": [[9.066, 6.514, 10.938], [7.458, 6.714, 11.169], [3.436, 2.956, 10.486], [1.648, 9.165, 5.382], [3.771, 7.743, 5.004], [7.476, 1.032, 5.645], [5.9, 2.252, 12.54], [8.667, 5.42, 8.059], [0.797, 5.858, 17.993], [9.646, 8.043, 10.54], [9.072, 5.452, 9.638], [5.131, 8.196, 5.792], [10.346, 10.016, 12.307], [7.151, 5.95, 7.939], [3.136, 3.356, 6.948], [6.514, 8.673, 12.54], [9.757, 3.975, 6.036], [9.769, 5.846, 12.196], [4.71, 3.02, 6.92], [5.048, 4.952, 10.121], [1.7, 4.258, 9.192], [0.182, 9.459, 5.998], [2.316, 7.725, 5.701], [6.136, 0.165, 7.668], [9.752, 8.157, 5.661], [8.655, 4.036, 7.225], [6.038, 0.501, 6.108], [8.118, 10.197, 11.013], [9.465, 2.635, 5.231], [2.163, 3.968, 10.771], [4.958, 1.707, 5.982], [1.26, 6.576, 5.282], [10.224, 6.617, 5.846], [4.138, 6.131, 10.784], [6.019, 2.637, 10.908], [4.917, 3.341, 9.974], [8.02, 8.102, 19.501], [5.891, 5.716, 6.95], [1.317, 1.88, 8.249], [0.708, 3.971, 6.753], [5.049, 10.114, 8.719], [6.523, 7.03, 12.452], [0.189, 0.71, 8.408], [9.818, 6.382, 7.418], [6.042, 0.598, 12.417], [0.458, 9.828, 7.574], [9.933, 0.17, 5.283], [5.749, 9.68, 10.107], [9.016, 1.282, 5.999], [1.215, 3.342, 11.856], [6.062, 6.858, 5.776], [10.378, 0.218, 9.904], [9.345, 1.273, 7.62], [4.539, 5.926, 7.841], [3.775, 7.361, 9.733], [2.402, 7.455, 7.311], [2.083, 8.644, 12.831], [9.585, 5.311, 5.108], [9.651, 9.624, 10.932], [2.755, 5.437, 11.297], [4.741, 8.423, 7.362], [4.962, 6.67, 12.051], [0.902, 9.49, 13.536], [5.104, 2.772, 8.464], [6.604, 9.901, 11.49], [5.697, 9.625, 5.285], [1.774, 3.389, 7.818], [1.449, 0.346, 14.205], [5.662, 4.224, 6.35], [6.903, 6.279, 13.792], [3.788, 7.325, 8.118], [3.561, 10.449, 8.736], [4.411, 4.506, 24.556], [7.911, 9.758, 24.574], [6.161, 1.841, 23.459], [7.911, 0.726, 23.181], [10.371, 3.093, 15.482], [7.696, 2.833, 18.835], [6.163, 8.464, 24.943], [4.412, 3.253, 22.971], [7.915, 8.508, 22.988], [7.161, 2.938, 13.268], [6.499, 7.134, 21.406], [6.159, 5.653, 24.988], [6.158, 0.407, 24.995], [7.992, 4.134, 16.47], [8.786, 4.426, 20.769], [0.874, 8.169, 20.606], [3.912, 9.66, 18.467], [8.07, 6.275, 20.554], [2.488, 1.958, 21.195], [4.411, 0.725, 23.174], [3.251, 5.946, 16.713], [9.636, 2.929, 17.252], [4.411, 9.76, 24.571], [0.911, 0.727, 23.174], [0.911, 4.507, 24.561], [8.089, 2.581, 20.789], [4.413, 8.505, 22.987], [6.964, 0.908, 18.024], [7.91, 4.506, 24.559], [3.217, 3.691, 16.242], [2.661, 0.41, 24.992], [7.544, 0.442, 19.921], [6.998, 5.659, 18.982], [2.178, 9.725, 19.628], [2.663, 7.096, 23.468], [9.658, 3.214, 24.934], [9.862, 1.917, 21.314], [4.517, 3.636, 19.147], [3.832, 2.348, 17.528], [4.38, 2.421, 20.679], [9.664, 8.466, 24.944], [7.02, 9.149, 20.752], [9.819, 6.964, 21.353], [2.245, 5.314, 18.541], [7.912, 5.981, 23.176], [9.66, 1.844, 23.463], [5.733, 2.34, 17.019], [9.663, 7.097, 23.469], [2.663, 5.654, 24.989], [10.264, 9.838, 20.628], [5.338, 8.983, 19.789], [3.204, 0.536, 17.081], [8.594, 1.087, 16.998], [2.662, 3.214, 24.926], [0.906, 3.254, 22.977], [9.662, 0.409, 24.996], [2.661, 1.843, 23.457], [7.911, 3.254, 22.974], [5.88, 9.925, 17.315], [9.661, 5.654, 24.989], [0.913, 5.979, 23.175], [0.419, 7.169, 18.901], [0.912, 8.504, 22.987], [0.872, 0.883, 20.254], [0.911, 9.761, 24.57], [6.162, 7.096, 23.467], [6.16, 3.212, 24.928], [6.531, 4.203, 17.746], [2.292, 7.031, 21.364], [5.307, 5.483, 16.798], [4.412, 5.979, 23.17], [2.661, 8.466, 24.941], [8.513, 0.377, 14.388], [10.215, 4.673, 18.221], [3.796, 7.841, 17.507], [1.292, 6.592, 13.663], [4.353, 6.26, 20.137], [5.146, 4.645, 14.422], [6.193, 2.126, 21.387], [4.096, 9.372, 14.687], [0.013, 8.546, 14.48], [0.407, 9.501, 17.01], [3.376, 6.188, 14.8], [9.093, 2.837, 10.841], [0.432, 1.844, 18.601], [6.429, 7.62, 17.6], [1.151, 6.251, 16.45], [8.727, 4.574, 14.182], [4.51, 1.065, 19.283], [4.49, 2.612, 13.205], [1.957, 2.582, 14.259], [0.748, 4.686, 20.92], [2.711, 0.355, 11.269]]}, "structure_after_r2SCAN": {"cell_angstrom": [10.5, 10.5, 30.0], "elements": "Si O O O O O Si Si Si O O Si O O O O Si O Si O O Si Si O O O Si O O Si O O Si Si O Si O Si O O Si Si Si O O O O O Si O O O O O O O O O Si O O O Si O Si O Si O O O Si O Hf Hf Hf O O O O O O O O O O O O Hf Hf Hf O O Hf Hf Hf O Hf Hf O Hf Hf O O O O O Hf O O O Hf Hf O Hf O O O Hf O Hf O O O O O O O O Hf O O O O O O Hf Hf Hf O Hf O O O O Rb O O Sr Rb Sr O Rb O Rb O Rb O Sr O Sr O O Sr Sr Rb", "tags": "111000101110100101011000000101000111100011001001010100101011011010010101222211222112211111121122212121211122111121112212211112222212212122211122111111111111111111111", "positions_angstrom": [[9.064, 6.524, 10.91], [7.452, 6.713, 11.125], [3.407, 2.956, 10.443], [1.648, 9.165, 5.382], [3.771, 7.743, 5.004], [7.476, 1.032, 5.645], [5.895, 2.247, 12.496], [8.667, 5.42, 8.059], [0.792, 5.886, 17.816], [9.625, 8.045, 10.471], [9.076, 5.441, 9.625], [5.131, 8.196, 5.792], [10.27, 10.005, 12.278], [7.151, 5.95, 7.939], [3.136, 3.356, 6.948], [6.53, 8.674, 12.506], [9.757, 3.975, 6.036], [9.778, 5.869, 12.156], [4.71, 3.02, 6.92], [5.034, 4.948, 10.115], [1.688, 4.281, 9.167], [0.182, 9.459, 5.998], [2.316, 7.725, 5.701], [6.136, 0.165, 7.668], [9.752, 8.157, 5.661], [8.655, 4.036, 7.225], [6.038, 0.501, 6.108], [8.083, 10.191, 10.924], [9.465, 2.635, 5.231], [2.14, 3.969, 10.747], [4.958, 1.707, 5.982], [1.26, 6.576, 5.282], [10.224, 6.617, 5.846], [4.12, 6.127, 10.782], [6.012, 2.61, 10.859], [4.897, 3.339, 9.97], [8.071, 8.128, 19.342], [5.891, 5.716, 6.95], [1.317, 1.88, 8.249], [0.708, 3.971, 6.753], [5.03, 10.144, 8.716], [6.523, 7.033, 12.416], [0.189, 0.71, 8.408], [9.818, 6.382, 7.418], [6.034, 0.594, 12.381], [0.458, 9.828, 7.574], [9.933, 0.17, 5.283], [5.704, 9.663, 10.094], [9.016, 1.282, 5.999], [1.167, 3.323, 11.793], [6.062, 6.858, 5.776], [10.369, 0.211, 9.888], [9.345, 1.273, 7.62], [4.539, 5.926, 7.841], [3.746, 7.35, 9.725], [2.402, 7.455, 7.311], [2.013, 8.634, 12.738], [9.585, 5.311, 5.108], [9.615, 9.617, 10.894], [2.745, 5.421, 11.284], [4.741, 8.423, 7.362], [4.96, 6.696, 12.014], [0.865, 9.49, 13.48], [5.104, 2.772, 8.464], [6.588, 9.899, 11.46], [5.697, 9.625, 5.285], [1.774, 3.389, 7.818], [1.449, 0.358, 14.082], [5.662, 4.224, 6.35], [6.907, 6.28, 13.747], [3.788, 7.325, 8.118], [3.545, 10.482, 8.691], [4.437, 4.522, 24.368], [7.937, 9.775, 24.387], [6.187, 1.858, 23.272], [7.937, 0.743, 22.994], [10.328, 3.081, 15.365], [7.699, 2.864, 18.671], [6.189, 8.48, 24.756], [4.438, 3.269, 22.784], [7.941, 8.524, 22.801], [7.165, 2.928, 13.194], [6.52, 7.163, 21.222], [6.185, 5.67, 24.801], [6.184, 0.424, 24.808], [7.961, 4.168, 16.337], [8.813, 4.441, 20.574], [0.901, 8.191, 20.437], [3.932, 9.716, 18.327], [8.098, 6.296, 20.397], [2.511, 1.969, 21.006], [4.437, 0.742, 22.986], [3.263, 6.018, 16.588], [9.594, 2.941, 17.147], [4.437, 9.777, 24.384], [0.937, 0.743, 22.987], [0.937, 4.524, 24.374], [8.115, 2.602, 20.63], [4.44, 8.522, 22.8], [6.918, 0.945, 17.886], [7.936, 4.522, 24.372], [3.232, 3.73, 16.087], [2.687, 0.426, 24.804], [7.556, 0.468, 19.756], [7.016, 5.703, 18.83], [2.211, 9.762, 19.477], [2.689, 7.112, 23.281], [9.684, 3.23, 24.747], [9.89, 1.942, 21.131], [4.536, 3.685, 19.016], [3.819, 2.407, 17.406], [4.402, 2.451, 20.534], [9.69, 8.483, 24.757], [7.074, 9.175, 20.591], [9.856, 6.976, 21.166], [2.244, 5.334, 18.355], [7.938, 5.998, 22.988], [9.686, 1.861, 23.276], [5.71, 2.396, 16.862], [9.689, 7.114, 23.282], [2.689, 5.671, 24.802], [10.283, 9.858, 20.457], [5.398, 9.019, 19.584], [3.198, 0.599, 16.943], [8.563, 1.114, 16.868], [2.688, 3.231, 24.739], [0.933, 3.27, 22.79], [9.688, 0.426, 24.808], [2.687, 1.86, 23.27], [7.937, 3.271, 22.787], [5.88, 9.971, 17.101], [9.687, 5.671, 24.802], [0.939, 5.995, 22.988], [0.452, 7.215, 18.705], [0.938, 8.521, 22.8], [0.882, 0.907, 20.103], [0.937, 9.777, 24.383], [6.188, 7.113, 23.28], [6.186, 3.228, 24.741], [6.518, 4.241, 17.637], [2.305, 7.029, 21.171], [5.291, 5.538, 16.694], [4.439, 5.996, 22.983], [2.687, 8.483, 24.754], [8.496, 0.421, 14.317], [10.206, 4.711, 18.048], [3.784, 7.906, 17.341], [1.262, 6.602, 13.673], [4.378, 6.328, 19.959], [5.151, 4.63, 14.388], [6.217, 2.166, 21.205], [4.069, 9.378, 14.629], [-0.012, 8.578, 14.456], [0.407, 9.615, 16.944], [3.409, 6.232, 14.669], [9.047, 2.819, 10.855], [0.429, 1.878, 18.448], [6.452, 7.672, 17.467], [1.142, 6.268, 16.268], [8.733, 4.58, 14.131], [4.587, 1.106, 19.11], [4.48, 2.622, 13.125], [1.932, 2.596, 14.236], [0.786, 4.699, 20.74], [2.692, 0.362, 11.273]]}, "run_times": ["melt and quench of 2 cells with the learned potential PET-MAD, 64 runs (165 atoms): 2,137 to 5,387 s each on 4 vCPUs (AMD EPYC, Intel Xeon).", "r²SCAN relaxation, 121 runs (165 atoms): 129 to 1,321 s each on 16 vCPUs (AMD EPYC, Intel Xeon).", "HSE06 single point, 4 runs (165 atoms): 450 to 978 s each on 16 vCPUs (AMD EPYC, Intel Xeon)."]}